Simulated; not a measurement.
{"formula": "Ca5Si2Sb", "space_group": "I4/mcm", "property": "electric field gradients and quadrupole couplings", "method": {"name": "r²SCAN", "program": "dft", "known_error": "In our tests on 74 crystals, none a known magnet or with a U, 83 quadrupole couplings lay typically 10% from the measured ones, but small ones can be far off, and in four salts with nearly degenerate d orbitals Fe's Mössbauer splittings were mostly 1.6 to 3 times too large."}, "notes": ["The gradients are for atoms at rest. Vzz is the tensor's principal value of largest size. A coupling is the size of eQVzz/h, for the isotope's tabulated quadrupole moment Q (Stone, IAEA, INDC(NDS)-0833, 2021). A site's number counts its element's sites in the structure's order.", "Spin–orbit coupling is left out, which can move the gradients at and beside Sb. In our tests it moved some heavy elements' by next to nothing, and Bi's in Bi₂Se₃ by over half.", "The gradients are those of the magnetic state, whose order, uneven filling of the orbitals or slight distortion can give a site a gradient or an asymmetry that the structure's symmetry forbids. Where it makes a site's atoms differ, the largest is given. An NQR line leaves out the hyperfine field of that order, which would split it.", "The remaining notes are on the crystal's structure and ground state.", "r²SCAN can choose the wrong magnetic order, or give one to a crystal that really has none."], "caution": "The crystal's structure or ground state is in some doubt; see the notes after the results.", "structure": {"cell": {"a": 7.772, "c": 14.745}, "sites": [["Ca", "4c", 0, 0, 0], ["Ca", "16l", 0.1706, 0.6706, 0.1395], ["Si", "8h", 0.3859, 0.8859, 0], ["Sb", "4a", 0, 0, 0.25]], "relaxed_in": "r²SCAN", "starting_structure": "a calculated one from the Alexandria database"}, "values": {"sites": {"Ca1": {"Vzz_1e21_V_per_m2": 5.03, "asymmetry": 0.0, "isotope": "43Ca", "quadrupole_coupling_size_MHz": 4.96, "highest_NQR_line_MHz": 1.06}, "Ca2": {"Vzz_1e21_V_per_m2": 0.86, "asymmetry": 0.72, "isotope": "43Ca", "quadrupole_coupling_size_MHz": 0.846, "highest_NQR_line_MHz": 0.171}, "Si": {"Vzz_1e21_V_per_m2": 4.16, "asymmetry": 0.17}, "Sb": {"Vzz_1e21_V_per_m2": 3.95, "asymmetry": 0.38, "Vzz_axis": "along c (towards a neighbouring Ca)", "isotope": "121Sb", "quadrupole_coupling_size_MHz": 51.9, "highest_NQR_line_MHz": 15.2}}}, "ground_state": {"method": "r²SCAN", "program": "dft", "energy_above_hull_meV_per_atom": 0, "magnetic_order": "antiferromagnetic"}, "notes_on_the_results": {"notes": ["By Löwdin's projections, Sb's p orbital along the axis of Vzz holds 1.39 electrons, and the two across it 1.43 each on average. These counts move charge from anions to cations, so they compare only between sites with like neighbours, and to about 0.03 electron. In our tests an imbalance of under 0.2 electron followed the gradient poorly.", "The remaining notes are on the crystal's structure and ground state.", "Each spin is spread over several atoms or lies between them. The spin density's absolute value adds up to 0.86 μB per formula unit, and the moments within atomic spheres, without their signs, to 0.19. The state that counts as parallel spins has a net moment of 0.96 μB per formula unit.", "The ground state's band edges weren't searched for again with spin–orbit coupling, so its gap with that may be too wide."]}, "run_times": {"this_property": ["r²SCAN single point with electric field gradients (32 atoms, 128 k-points, spin-polarised): 6.0 min on 16 vCPUs (Intel Xeon).", "r²SCAN single point (32 atoms, 128 k-points, spin-polarised): 7.5 min on 16 vCPUs (Intel Xeon).", "Together these used 3.6 vCPU-hours."]}}